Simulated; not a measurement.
{"formula": "SrMgPdCu", "space_group": "R3m", "property": "relaxed structure and formation energy", "method": {"name": "r²SCAN", "program": "dft", "known_error": "On alloys and other crystals with few anions or none in our tests, it missed measured formation enthalpies by 0.05 eV per atom and volumes by 1.5% on average. Its competing phases and elements may have used any of our builds. Put on one zero, their energies agreed within 0.13 meV per atom in nine of ten, but about one magnetic run in fifty ended in another state."}, "notes": ["A learned potential took the relaxation's first steps, and DFT finished it. No distortion of lower symmetry was looked for, except any that an order of spins or orbitals brings, so the crystal may be unstable against one.", "The hull is built from a list of measured and predicted phases of these elements, in the same method. Most of those were relaxed by a learned potential and then loosely by DFT, which in a few left the potential's cell as it was.", "In our tests the cohesive energies of 22 transition metals missed by 0.4 eV per atom on average, and a compound carries its elements' errors in proportion.", "The states at the Fermi level are averaged over about 0.1 eV.", "Our list of phases has no other structure of this formula, so none was compared."], "values": {"formation_energy_eV_per_atom": -0.358, "energy_above_hull_meV_per_atom": 51, "cohesive_energy_eV_per_atom": 3.23, "band_gap_eV": 0.0, "states_at_fermi_level_per_eV_per_atom": 0.39, "unenhanced_sommerfeld_coefficient_mJ_per_K2_per_mol_of_atoms": 0.92, "density_g_per_cm3": 5.04, "volume_Å3_per_atom": 23.2, "magnetic_order": "none", "dimensions_of_bonding": 3, "is_polar": true, "nearest_neighbours_Å": {"Mg–Pd": 2.63, "Mg–Cu": 2.64, "Sr–Cu": 3.05}, "neighbours": {"Sr": "4 Cu (1 at 3.05 and 3 at 3.43 Å), 4 Pd (1 at 3.08 and 3 at 3.41 Å) and 6 Mg (3 at 3.67 and 3 at 3.74 Å)", "Mg": "3 Pd at 2.63 Å, 3 Cu at 2.64 Å and 6 Sr (3 at 3.67 and 3 at 3.74 Å) [distorted icosahedron]", "Pd": "3 Mg at 2.63 Å, 3 Cu at 2.73 Å and 4 Sr (1 at 3.08 and 3 at 3.41 Å)", "Cu": "3 Mg at 2.64 Å, 3 Pd at 2.73 Å and 4 Sr (1 at 3.05 and 3 at 3.43 Å)"}, "lowest_mixture_of_other_formulas": [{"formula": "SrMgPd", "space_group": "Pnma", "share_of_atoms": 0.5, "formation_energy_eV_per_atom": -0.537, "structure_is_by_analogy": true}, {"formula": "SrCu3", "space_group": "R-3m", "share_of_atoms": 0.333, "formation_energy_eV_per_atom": -0.062, "structure_is_from": "OQMD"}, {"formula": "MgPd", "space_group": "Pm-3m", "share_of_atoms": 0.167, "formation_energy_eV_per_atom": -0.717, "structure_is_from": "the Materials Project"}], "energy_above_that_mixture_meV_per_atom": 51}, "structure": {"cell": {"a": 4.501, "c": 15.871}, "sites": [["Sr", "3a", 0, 0, 0], ["Mg", "3a", 0, 0, 0.4969], ["Pd", "3a", 0, 0, 0.8062], ["Cu", "3a", 0, 0, 0.1922]], "relaxed_in": "r²SCAN", "before_relaxation": {"source": "a calculated one from the Alexandria database", "space_group": "R3m", "cell": {"a": 4.535, "c": 15.893}, "sites": [["Sr", "3a", 0, 0, 0], ["Mg", "3a", 0, 0, 0.4971], ["Pd", "3a", 0, 0, 0.8038], ["Cu", "3a", 0, 0, 0.1948]]}}, "notes_on_the_results": {"notes": ["The formation energy is relative to fcc Sr (ferromagnetic in r²SCAN, unlike the real metal; the moments lower that metal by about 8 meV per Sr atom), hcp Mg, fcc Pd (ferromagnetic in r²SCAN, unlike the real metal; the moments lower that metal by about 10 meV per Pd atom) and fcc Cu.", "No lower state came from starting with parallel spins."]}, "run_times": {"relaxation_and_ground_state": ["The learned potential PET-MAD, first guess at the structure, which DFT may not use (4 atoms): 11 s on 4 vCPUs (AMD EPYC).", "r²SCAN single point, 4 runs (4 atoms): from 7 s (432 k-points, light settings) to 12 s (432 k-points, spin-polarised, light settings) on 4 vCPUs (AMD EPYC), summing to 39 s.", "r²SCAN relaxation (4 atoms, 448 k-points, 5 steps): 16 s on 4 vCPUs (AMD EPYC).", "r²SCAN relaxation (4 atoms, 2,560 k-points, 6 steps): 17 s on 16 vCPUs (AMD EPYC).", "r²SCAN single point with band energies (4 atoms, 675 k-points, bands at 264 k-points): 28 s on 4 vCPUs (AMD EPYC).", "Together these used 11 vCPU-minutes."]}}